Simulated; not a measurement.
{"formula": "Cu3VTe2Se2", "space_group": "Cmm2", "property": "lattice thermal conductivity", "of": {"temperature_K": 600}, "method": {"name": "the phonons' Boltzmann equation with three-phonon, four-phonon and isotope scattering, and wave-like tunnelling between branches, on forces from r²SCAN", "program": "The DFT code, phono3py 4.13 and FourPhonon 1.3, with our own scripts for the force constants", "known_error": "In our test of r²SCAN near 300 K on 44 crystals that are bonded in three dimensions, it lay typically 13% above single crystals' measured values and 50% above polycrystals', and one in ten was off by a factor of 2."}, "notes": ["Te and Se are ordered here on sites with like surroundings, over which a real sample may mix them at random. The conductivity is the ordered model's. Scattering by disorder is left out, so the disordered alloy's may be several times lower, above all where it mixes unlike masses.", "The conductivity is a mean over directions, for the perfect lattice as it is at 0 K, whether or not that survives to this temperature.", "The force constants were fitted to the forces in 178 randomly displaced supercells, with Born charges found by perturbation theory with r²SCAN.", "The strongest bonds set the cubic forces' share, which says little of a loosely held atom.", "The carriers' medians are weighted by the heat that each mode carries, and that of the free path needn't be the product of the other two. These medians follow whichever modes still carry the heat, so more scattering can raise them.", "Branches are counted from the lowest at each wavevector.", "The phonons' mesh has 1,386 wavevectors, and a listed mode's share of the heat is that of all its equivalent wavevectors together. The modes nearest Γ also stand for the longer waves that the mesh misses, so their shares, and those of the lowest frequencies, depend on the mesh. The four-phonon rates are sampled at random, so the lifetime and share of a mode that is scattered mostly that way can be far off.", "Tunnelling between branches is in the conductivity, and is left out of the shares of the heat and of the medians.", "An element's sites are numbered in the order in which the structure lists them.", "Wavevectors q are in the reciprocal axes of the conventional cell.", "The values leave out spin–orbit coupling.", "The remaining notes are on the crystal's structure and ground state.", "r²SCAN puts Cu's and Ag's filled d levels too high, so such a compound's gap is typically 0.6 to 1.1 eV too narrow, and can close."], "structure": {"cell": {"a": 8.005, "b": 8.27, "c": 5.734}, "sites": [["Cu", "2a", 0, 0, 0], ["Cu", "4c", 0.25, 0.25, 0.4843], ["V", "2a", 0, 0, 0.4897], ["Te", "4d", 0.2613, 0, 0.7469], ["Se", "4e", 0, 0.2317, 0.2541]], "relaxed_in": "r²SCAN", "starting_structure": "a calculated one from the Materials Project"}, "values": {"conductivity_W_per_m_K": 2.8, "conductivity_by_axis_W_per_m_K": {"a": 2.9, "b": 2.7, "c": 2.6}, "isotopically_pure_conductivity_W_per_m_K": 2.8, "conductivity_in_100_nm_grains_W_per_m_K": 1.8, "conductivity_by_axis_within_one_100_nm_grain_W_per_m_K": {"a": 1.9, "b": 1.8, "c": 1.6}, "frequency_below_which_heat_is_carried_in_100_nm_grains_cm-1": {"50%": 41, "90%": 79}, "percent_of_heat_by_the_lowest_three_branches_in_100_nm_grains": 82, "lattice_thermal_diffusivity_mm2_per_s": 1.6, "isochoric_heat_capacity_MJ_per_m3_K": 1.72, "heat_carriers": {"median_free_path_nm": 45, "median_speed_km_per_s": 1.8, "median_lifetime_ps": 22, "percent_of_heat_capacity_that_carries_half_the_heat": 0.98}, "frequency_below_which_heat_is_carried_cm-1": {"50%": 35, "90%": 67}, "percent_of_heat_by_frequency_cm-1": {"0 to 20": 23, "20 to 30": 20, "30 to 40": 17, "40 to 50": 16, "50 to 60": 10, "60 to 70": 5, "70 to 80": 2, "80 to 90": 0, "90 to 100": 1, "over 100": 5}, "percent_of_heat_by_branch": {"1": 25, "2": 30, "3": 32, "4": 4, "5": 2, "6": 1, "7 to 24": 6}, "modes_that_carry_the_most_heat": [{"branch": 3, "at": "q = (1/9, 1/7, 1/11)", "equivalent_wavevectors": 8, "frequency_cm-1": 30, "speed_km_per_s": 3.0, "lifetime_ps": 36, "percent_of_heat": 2.2}, {"branch": 3, "at": "q = (0, 0, 1/11)", "equivalent_wavevectors": 2, "frequency_cm-1": 18, "speed_km_per_s": 3.3, "lifetime_ps": 86, "percent_of_heat": 2.1}, {"branch": 3, "at": "q = (1/9, 0, 1/11)", "equivalent_wavevectors": 4, "frequency_cm-1": 24, "speed_km_per_s": 3.2, "lifetime_ps": 51, "percent_of_heat": 1.9}, {"branch": 3, "at": "q = (0, 1/7, 0)", "equivalent_wavevectors": 2, "frequency_cm-1": 19, "speed_km_per_s": 3.2, "lifetime_ps": 73, "percent_of_heat": 1.9}, {"branch": 3, "at": "q = (0, 1/7, 1/11)", "equivalent_wavevectors": 4, "frequency_cm-1": 26, "speed_km_per_s": 3.1, "lifetime_ps": 48, "percent_of_heat": 1.9}, {"branch": 2, "at": "q = (1/9, 0, 1/11)", "equivalent_wavevectors": 4, "frequency_cm-1": 15, "speed_km_per_s": 2.0, "lifetime_ps": 120, "percent_of_heat": 1.8}, {"branch": 3, "at": "q = (1/9, 1/7, 0)", "equivalent_wavevectors": 4, "frequency_cm-1": 25, "speed_km_per_s": 3.3, "lifetime_ps": 38, "percent_of_heat": 1.6}, {"branch": 2, "at": "q = (1/9, 1/7, 1/11)", "equivalent_wavevectors": 8, "frequency_cm-1": 19, "speed_km_per_s": 2.0, "lifetime_ps": 55, "percent_of_heat": 1.5}], "heat_capacity_weighted_anharmonic_linewidth_percent_of_frequency": 3.2, "that_linewidth_without_four_phonon_scattering_percent": 1.1, "cubic_forces_at_classical_thermal_displacements_percent_of_harmonic": 29, "four_phonon_percent_of_heat_carrying_phonons_scattering": 18, "tunnelling_percent_of_conductivity": 3}, "ground_state": {"method": "r²SCAN", "program": "dft", "energy_above_hull_meV_per_atom": 2, "magnetic_order": "none"}, "notes_on_the_results": {"notes": ["The conductivity would be 25% higher without four-phonon scattering, and 1% lower in the relaxation-time approximation.", "Our own correction for the longest sound waves, which phono3py's mesh samples poorly, gives 11% of the conductivity.", "The grains' walls are taken to scatter every phonon. The conductivity in grains includes 0.07 W/(m K) of tunnelling, which was calculated again with the walls' scattering added to the modes' widths. The values by axis within one grain include tunnelling.", "By the fitted force constants, the lowest optical mode at Γ is 66 cm⁻¹, with 49% of its kinetic energy on Te, 41% on Cu (24% on Cu2 and 17% on Cu1) and 10% on Se; and the lowest mode of the waves that double the cell, at q = (0, 0, 1/2), is 36 cm⁻¹, moving the atoms mostly along b, with 51% of its kinetic energy on Te, 29% on Cu (28% on Cu2) and 14% on Se. Under 40 cm⁻¹ the fit can be off by tens of cm⁻¹, and can hide a weak instability. A mode can be low because its atoms are heavy, so these shares needn't show which atom is held most loosely.", "A separate calculation of its harmonic spectrum, by frozen waves, found no imaginary mode at its own wavevectors."]}, "run_times": {"this_property": ["Drawing of randomly displaced supercells: 2 s on 4 vCPUs (AMD EPYC).", "r²SCAN single point, 62 runs: from 7 s (32 atoms, 12 k-points) to 35 s (40 atoms, 9 k-points) on 16 vCPUs, summing to 13 min.", "r²SCAN single point, 120 runs: from 25 s (24 atoms, 2×2×2 k-mesh) to 95 s (40 atoms, 6 k-points) on 4 vCPUs (Intel Xeon), summing to 97 min.", "r²SCAN DFPT permittivity and Born charges with their ground state (8 atoms, 128 k-points, further k-points of its own for the field's response): 39 s on 16 vCPUs (Intel Xeon).", "phono3py and FourPhonon, phonon Boltzmann transport with three-phonon scattering and randomly sampled four-phonon processes, after a fit of force constants to given forces (8 atoms, 1,386 three-phonon q-points): 4.1 min on 16 vCPUs (AMD EPYC).", "Together these used 11 vCPU-hours."]}}